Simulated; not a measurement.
{"formula": "Li4Ba2TlBi3", "space_group": "P-4m2", "property": "plasma frequency and Fermi velocity", "method": {"name": "r²SCAN+rVV10", "program": "The DFT code and BoltzTraP2 26.3.1", "known_error": "In our tests on 28 metals, its plasma frequencies missed the measured ones by 13% in the median and were mostly too high, most of all in the magnets Fe and FeSn, at 1.7 and 2.6 times the measured."}, "notes": ["BoltzTraP2 interpolated the bands from 1176 irreducible k-points. The sums over the Fermi surface are at 300 K, without spin–orbit coupling. The plasma frequency is Drude's, unscreened. All electrons are taken to have one mean free path λ, which isn't calculated. Correlations that make electrons heavier are left out.", "These are the figures of the magnetic order that is given, and can change much with that order."], "caution": "The crystal's structure or ground state is in some doubt; see the notes after the results.", "structure": {"cell": {"a": 4.901, "c": 11.609}, "sites": [["Li", "1a", 0, 0, 0], ["Li", "1b", 0.5, 0.5, 0], ["Li", "2g", 0, 0.5, 0.3682], ["Ba", "2g", 0, 0.5, 0.7648], ["Tl", "1c", 0.5, 0.5, 0.5], ["Bi", "1d", 0, 0, 0.5], ["Bi", "2g", 0, 0.5, 0.132]], "relaxed_in": "r²SCAN+rVV10", "starting_structure": "a calculated one from the Alexandria database"}, "values": {"plasma_frequency_eV": 2.9, "rms_fermi_velocity_1e5_m_per_s": 4.97, "resistivity_times_mean_free_path_1e-16_ohm_m2": 32.4, "lowest_plasma_frequency_eV": 1.1, "highest_plasma_frequency_eV": 3.46, "resistivity_times_mean_free_path_along_best_axis_1e-16_ohm_m2": 23.4, "resistivity_times_mean_free_path_along_worst_axis_1e-16_ohm_m2": 139, "spin_polarisation_of_current_percent": -25}, "ground_state": {"method": "r²SCAN+rVV10", "program": "dft", "energy_above_hull_meV_per_atom": 49, "magnetic_order": "ferromagnetic", "kind_of_order_is_decided_in_this_method": false}, "notes_on_the_results": {"notes": ["The plasma frequency is 3.46 eV in the ab plane and 1.10 along c, with a root mean square of 2.90.", "The resistivity times λ is 23.4 × 10⁻¹⁶ Ω m² in the ab plane and 139 along c, with a harmonic mean of 32.4.", "The mean plasma frequency is 1.78 eV for the majority spin and 2.29 eV for the minority spin, which add in squares. In these sums the two spins have 0.21 and 0.15 states per eV and atom, with root-mean-square velocities of 4.01 and 6.03 × 10⁵ m/s. With one relaxation time, the current's spin polarisation is 25%, in favour of the minority spin.", "The remaining notes are on the crystal's structure and ground state.", "The magnetic order is undecided, since no order with opposed spins was tried. DFT often gives a metal weak moments that the real one lacks, so this one's may not be real."]}, "run_times": {"this_property": ["r²SCAN+rVV10 single point with band energies, 9 runs (10 atoms, 294 k-points, spin-polarised): from 24 s (bands at 84 k-points) to 2.6 min (bands at 1,176 k-points) on 16 vCPUs (Intel Xeon), summing to 8.9 min.", "BoltzTraP2, band interpolation and Boltzmann transport, 5 runs (10 atoms, 8 bands): from 3 s (40 irreducible k-points) to 12 s (1,176 irreducible k-points) on 4 vCPUs (AMD EPYC), summing to 32 s.", "Together these used 2.4 vCPU-hours."]}}